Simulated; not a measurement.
{"formula": "CuSbOS", "space_group": "Pbcm", "property": "electric field gradients and quadrupole couplings", "method": {"name": "r²SCAN", "program": "dft", "known_error": "In our tests on 74 crystals, 83 quadrupole couplings of various elements lay typically 10% from the measured ones, and within 25% four times in five, though small ones can be far off."}, "notes": ["The gradients are for atoms at rest. Vzz is the tensor's principal value of largest size. A coupling is the size of eQVzz/h, for the isotope's tabulated quadrupole moment Q (Stone, IAEA, INDC(NDS)-0833, 2021). A site's number counts its element's sites in the structure's order.", "Spin–orbit coupling is left out, which can move the gradients at and beside Sb. In our tests it moved some heavy elements' by next to nothing, and Bi's in Bi₂Se₃ by over half.", "The remaining notes are on the crystal's structure and ground state.", "r²SCAN puts Cu's and Ag's filled d levels too high, so such a compound's gap is typically 0.6 to 1.1 eV too narrow, and can close."], "caution": "Some of these results are doubtful; see the notes after them.", "structure": {"cell": {"a": 9.348, "b": 5.618, "c": 10.54}, "sites": [["Cu", "8e", 0.0345, 0.0934, 0.1028], ["Sb", "4c", 0.3945, 0.25, 0], ["Sb", "4d", 0.3213, 0.8055, 0.25], ["O", "8e", 0.4645, 0.5642, 0.613], ["S", "4c", 0.8472, 0.25, 0], ["S", "4d", 0.1947, 0.1904, 0.25]], "relaxed_in": "r²SCAN", "starting_structure": "a calculated one from the Open Quantum Materials Database"}, "values": {"sites": {"Cu": {"Vzz_1e21_V_per_m2": 7.31, "asymmetry": 0.52, "Vzz_axis": "at 86° to its shortest bond (to S)", "isotope": "63Cu", "quadrupole_coupling_size_MHz": 38.9, "highest_NQR_line_MHz": 20.3}, "Sb1": {"Vzz_1e21_V_per_m2": -26.9, "asymmetry": 0.31, "isotope": "121Sb", "quadrupole_coupling_size_MHz": 353, "highest_NQR_line_MHz": 104}, "Sb2": {"Vzz_1e21_V_per_m2": -35.6, "asymmetry": 0.15, "isotope": "121Sb", "quadrupole_coupling_size_MHz": 467, "highest_NQR_line_MHz": 140}, "O": {"Vzz_1e21_V_per_m2": -8.24, "asymmetry": 0.65, "isotope": "17O", "quadrupole_coupling_size_MHz": 5.1, "highest_NQR_line_MHz": 1.43}, "S1": {"Vzz_1e21_V_per_m2": -2.12, "asymmetry": 0.97, "isotope": "33S", "quadrupole_coupling_size_MHz": 3.55, "highest_NQR_line_MHz": 2.04}, "S2": {"Vzz_1e21_V_per_m2": 9.21, "asymmetry": 0.21, "isotope": "33S", "quadrupole_coupling_size_MHz": 15.5, "highest_NQR_line_MHz": 7.78}}}, "ground_state": {"method": "r²SCAN", "program": "dft", "energy_above_hull_meV_per_atom": 62, "magnetic_order": "none"}, "notes_on_the_results": {"notes": ["By Löwdin's projections, Cu's d orbitals hold 9.80 electrons, and dxy + dx²−y² − (dxz + dyz)/2 − dz² is −0.05, with z along the axis of Vzz. These counts move charge from anions to cations, so they compare only between sites with like neighbours, and to about 0.03 electron. A positive imbalance makes Vzz more positive, but uneven p orbitals, which aren't counted, often outweigh it.", "Where the asymmetry is near 1, Vzz's sign and axis say little."]}, "run_times": {"this_property": ["r²SCAN single point with electric field gradients (32 atoms, 72 k-points): 22 s on 16 vCPUs (AMD EPYC).", "r²SCAN single point (32 atoms, 72 k-points): 33 s on 16 vCPUs (AMD EPYC).", "Together these used 15 vCPU-minutes."]}}